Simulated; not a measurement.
{"material": "amorphous SiO₂/largely crystalline HfO₂ with an oxide layer of Be, at 3.6×10¹⁴ cations/cm²", "family": "thinner and thicker dipole layers between amorphous silica and largely crystalline hafnia", "design": {"dopant": "Be", "codopant": null, "share": 50, "cations": 4}, "added_cations_1e14_per_cm2": {"Be": 3.63}, "method": "Learned potentials made this structure. NEP89 quenched the two films, and PET-MAD relaxed them, and then, with every mass set to 25 u, melted the middle of the stack at 5000 K, held it at 3200 K for 4.5 ps, cooled it to 1400 K in 9 ps and then to 100 K, and relaxed it. r²SCAN at 500 eV (PAW, Γ point, dipole correction) then relaxed it for up to 12 steps, towards 0.12 eV/Å. Atoms tagged 0 stayed where the potentials put them, and those tagged 2 moved as one body. The undoped stacks' and crystalline oxides' values were calculated beforehand in the DFT code, with the same PAW files. A threshold shift is the vacuum step of a blank, which is the same stack with a layer of HfO₂, less this stack's. The blank's layer has as many cations as this one. What HSE06 adds to the blank is taken from a blank with eight. No cell was tested for whether bonds still join the silica to the hafnia.", "check_against_measurements": "At this dose the method failed its check. With La, Al and Y, mean shifts from the blank were 0.165 V off, where predicting no shift gives 0.166, though the three came out in the measured order. From the stack with no layer, which wasn't the check's zero, they were 0.05 V off. The measured values were interpolated or scaled from other doses, and the other elements and quantities are unchecked at this one. No measured shift was compared for Be.", "limits": "There is no silicon channel, gate metal or fixed charge, and the layer was put at the interface by hand. The potentials have no explicit long-range electrostatics. PET-MAD's energies favour large dipoles more than r²SCAN's do, so it probably exaggerates differences between layers. The slab's free faces can set its gap. The melt's height is fixed by an assumed volume for each oxide, which the added thickness mostly repeats.", "note": "This is one small glass. Its step scatters from glass to glass by 0.6 to 1.2 V, depending on the layer, so only the mean of many is a prediction. A state's shares are as the DFT code divides it among the atoms, and another division would give other shares.", "zero_of_the_shifts": "The blank only adds HfO₂ to HfO₂, which should shift nothing, yet its vacuum step lies 0.21 ± 0.05 V from that of the stack with no layer, for an unknown cause. So the zero of these shifts is unsure by about that much, and those from the blank were mostly more negative than the measured ones.", "threshold_shift_of_all_cells_V": {"mean": 0.007, "standard_error": 0.064, "cells": 128, "mean_from_the_stack_with_no_layer": 0.22}, "r2SCAN": {"vacuum_step_hafnia_less_silica_eV": -2.024, "slab_gap_eV": 4.062, "highest_filled_state_shares": {"O": 0.94, "Si": 0.03, "Hf": 0.01, "Be": 0.02}, "lowest_empty_state_shares": {"O": 0.44, "Si": 0.0, "Hf": 0.55, "Be": 0.01}, "threshold_shift_V": 0.353, "largest_force_left_eV_per_angstrom": 0.104, "dopants": {"Be": {"effective_coordination_number": 3.14, "oxygen_bond_angstrom": 1.572, "share_of_its_oxygens_on_Si": 0.5, "share_of_its_oxygens_on_Hf": 0.7}}, "Si_O_Si_bridges": 38, "oxygens_on_one_Si": 21, "O_O_bonds": 0}, "structure_from_the_learned_potentials": {"cell_angstrom": [10.5, 10.5, 27.0], "elements": "O Si O O O O O O O O O O O Si Si Si O O Si Si O O O O Si Si O Si Si O Si O Si O O O O Si O Si Si O O O Si O O O O O Si O O O O O O O Si O Si O Si O O Si Si Si Si O O O Hf O O Hf Hf O O O O O O O O O O O O Hf O O O Hf O Hf O O O O O O Hf O Hf O O Hf Hf Hf O O Hf O O O Hf Hf O O O O Hf O Hf Hf O Hf O Hf O Hf O O Hf Hf O O O Hf O O O Hf Be O O O Be Be Be O", "tags": "01100111000100001100110111110001100100111000001010010110000111100011001111121122222111212221111211212221112211212222112211212122112221122211121211111111", "positions_angstrom": [[9.02, 7.674, 6.056], [6.117, 8.26, 13.559], [0.802, 2.569, 11.44], [6.569, 7.898, 8.666], [5.704, 0.952, 7.707], [2.542, 4.852, 17.06], [8.263, 0.912, 12.287], [2.624, 1.41, 10.081], [7.184, 9.766, 6.118], [5.627, 4.313, 5.49], [6.888, 3.154, 7.374], [3.496, 2.741, 12.203], [9.786, 10.264, 6.015], [10.114, 6.482, 6.394], [3.222, 9.884, 6.336], [6.782, 3.162, 5.746], [1.11, 5.03, 12.006], [9.158, 3.374, 16.284], [4.653, 4.762, 6.755], [9.652, 3.538, 6.03], [3.376, 7.524, 10.644], [0.653, 7.417, 10.581], [3.261, 10.345, 7.888], [5.518, 5.972, 10.256], [4.531, 6.622, 11.33], [2.013, 7.849, 9.775], [1.884, 9.454, 9.704], [7.841, 3.823, 13.15], [9.175, 4.836, 8.652], [6.327, 1.685, 5.256], [5.993, 0.391, 6.183], [6.98, 10.158, 10.178], [0.484, 8.881, 16.514], [0.166, 2.249, 5.889], [3.303, 5.57, 6.331], [6.531, 3.716, 12.238], [5.41, 5.811, 7.721], [2.508, 6.942, 6.748], [9.532, 8.098, 16.144], [4.781, 10.212, 15.218], [7.699, 8.897, 9.377], [2.224, 7.022, 8.34], [3.272, 8.268, 6.255], [9.987, 6.098, 7.986], [8.67, 9.215, 6.546], [1.891, 0.118, 5.714], [8.548, 8.065, 10.479], [4.352, 3.371, 7.592], [5.758, 2.371, 9.746], [10.084, 5.055, 5.583], [0.534, 0.724, 6.418], [9.909, 4.405, 10.028], [1.067, 7.062, 6.036], [3.168, 10.377, 15.31], [4.694, 9.03, 14.014], [8.748, 9.251, 8.168], [8.274, 3.358, 5.174], [9.363, 3.619, 7.613], [5.638, 2.512, 8.18], [5.727, 0.897, 11.886], [9.908, 8.126, 11.411], [3.782, 5.475, 12.204], [0.019, 3.986, 11.448], [4.597, 10.316, 5.616], [0.81, 0.624, 8.047], [6.348, 6.304, 8.921], [2.267, 1.864, 11.616], [2.319, 5.517, 12.936], [2.168, 0.381, 8.937], [7.698, 5.417, 8.916], [6.858, 7.537, 14.792], [9.906, 0.728, 14.014], [2.765, 8.236, 14.684], [10.445, 5.504, 14.95], [5.357, 9.418, 16.477], [1.995, 0.792, 21.393], [3.978, 4.947, 15.651], [7.731, 5.079, 14.18], [3.744, 7.191, 21.825], [3.744, 9.998, 21.766], [7.243, 10.0, 21.773], [7.246, 1.941, 21.824], [3.745, 4.748, 21.771], [7.248, 3.148, 17.972], [0.259, 2.512, 18.102], [7.113, 9.484, 13.165], [8.985, 4.795, 19.817], [10.252, 9.637, 11.776], [8.993, 7.516, 20.009], [8.994, 0.794, 21.396], [5.493, 10.043, 19.812], [0.914, 9.177, 14.83], [2.12, 7.09, 13.298], [1.29, 0.67, 14.612], [0.278, 8.245, 18.194], [1.995, 6.043, 21.398], [5.568, 7.415, 12.315], [9.278, 3.844, 12.47], [8.984, 10.044, 19.811], [2.039, 0.765, 12.794], [7.242, 4.751, 21.779], [5.494, 4.795, 19.816], [5.496, 0.793, 21.397], [2.491, 4.655, 14.309], [7.129, 4.177, 16.106], [8.23, 0.679, 16.345], [3.744, 1.939, 21.823], [0.245, 3.379, 20.297], [7.886, 0.666, 14.371], [9.049, 6.986, 17.868], [1.992, 4.79, 19.815], [8.174, 5.855, 16.54], [3.746, 8.628, 20.294], [1.995, 2.264, 20.006], [5.495, 7.516, 20.012], [1.992, 10.039, 19.81], [5.532, 7.509, 17.128], [0.528, 4.215, 16.256], [0.242, 9.998, 21.763], [0.245, 7.191, 21.823], [7.253, 7.913, 18.145], [0.64, 0.012, 16.86], [0.245, 8.628, 20.293], [1.791, 7.77, 16.449], [7.245, 3.384, 20.3], [8.913, 6.725, 14.565], [7.246, 7.192, 21.826], [3.745, 3.38, 20.297], [5.638, 5.427, 16.844], [8.806, 1.966, 17.686], [0.246, 1.939, 21.822], [8.993, 6.045, 21.401], [5.497, 2.266, 20.011], [0.172, 5.619, 17.753], [5.248, 2.456, 13.039], [5.496, 6.044, 21.401], [8.995, 2.268, 20.009], [0.243, 4.749, 21.768], [5.645, 0.933, 14.641], [1.998, 6.555, 18.087], [4.103, 6.927, 15.47], [1.994, 7.513, 20.008], [3.814, 7.514, 18.185], [7.244, 8.633, 20.297], [9.659, 0.324, 12.436], [7.585, 2.646, 14.296], [5.289, 3.627, 14.958], [9.472, 7.298, 12.78], [1.003, 1.497, 17.194], [6.029, 1.024, 10.354], [7.09, 10.48, 11.842], [1.406, 2.283, 15.861]]}, "structure_after_r2SCAN": {"cell_angstrom": [10.5, 10.5, 27.0], "elements": "O Si O O O O O O O O O O O Si Si Si O O Si Si O O O O Si Si O Si Si O Si O Si O O O O Si O Si Si O O O Si O O O O O Si O O O O O O O Si O Si O Si O O Si Si Si Si O O O Hf O O Hf Hf O O O O O O O O O O O O Hf O O O Hf O Hf O O O O O O Hf O Hf O O Hf Hf Hf O O Hf O O O Hf Hf O O O O Hf O Hf Hf O Hf O Hf O Hf O O Hf Hf O O O Hf O O O Hf Be O O O Be Be Be O", "tags": "01100111000100001100110111110001100100111000001010010110000111100011001111121122222111212221111211212221112211212222112211212122112221122211121211111111", "positions_angstrom": [[9.02, 7.674, 6.056], [6.076, 8.331, 13.514], [0.796, 2.522, 11.435], [6.569, 7.898, 8.666], [5.704, 0.952, 7.707], [2.614, 4.895, 16.91], [8.234, 0.959, 12.179], [2.651, 1.449, 10.024], [7.184, 9.766, 6.118], [5.627, 4.313, 5.49], [6.888, 3.154, 7.374], [3.468, 2.784, 12.157], [9.786, 10.264, 6.015], [10.114, 6.482, 6.394], [3.222, 9.884, 6.336], [6.782, 3.162, 5.746], [1.163, 5.011, 11.869], [9.221, 3.445, 16.101], [4.653, 4.762, 6.755], [9.652, 3.538, 6.03], [3.365, 7.495, 10.643], [0.641, 7.446, 10.532], [3.261, 10.345, 7.888], [5.526, 5.964, 10.264], [4.536, 6.619, 11.329], [2.021, 7.855, 9.761], [1.926, 9.466, 9.726], [7.849, 3.876, 13.029], [9.175, 4.836, 8.652], [6.327, 1.685, 5.256], [5.993, 0.391, 6.183], [6.96, 10.153, 10.141], [0.496, 8.957, 16.354], [0.166, 2.249, 5.889], [3.303, 5.57, 6.331], [6.57, 3.731, 12.085], [5.41, 5.811, 7.721], [2.508, 6.942, 6.748], [9.549, 8.15, 15.975], [4.752, 10.323, 15.123], [7.69, 8.898, 9.354], [2.224, 7.022, 8.34], [3.272, 8.268, 6.255], [9.987, 6.098, 7.986], [8.67, 9.215, 6.546], [1.891, 0.118, 5.714], [8.531, 8.065, 10.452], [4.352, 3.371, 7.592], [5.746, 2.372, 9.745], [10.084, 5.055, 5.583], [0.534, 0.724, 6.418], [9.908, 4.368, 10.005], [1.067, 7.062, 6.036], [3.15, 10.48, 15.222], [4.675, 9.151, 13.899], [8.748, 9.251, 8.168], [8.274, 3.358, 5.174], [9.363, 3.619, 7.613], [5.638, 2.512, 8.18], [5.709, 0.88, 11.837], [9.912, 8.192, 11.334], [3.808, 5.498, 12.268], [0.044, 3.956, 11.402], [4.597, 10.316, 5.616], [0.81, 0.624, 8.047], [6.348, 6.304, 8.921], [2.287, 1.856, 11.558], [2.278, 5.539, 12.879], [2.168, 0.381, 8.937], [7.698, 5.417, 8.916], [6.738, 7.607, 14.806], [9.91, 0.817, 13.87], [2.754, 8.318, 14.501], [10.418, 5.579, 14.763], [5.34, 9.515, 16.365], [2.043, 0.861, 21.19], [4.0, 5.014, 15.468], [7.693, 5.167, 14.012], [3.792, 7.26, 21.622], [3.792, 10.067, 21.562], [7.291, 10.069, 21.57], [7.294, 2.01, 21.62], [3.793, 4.817, 21.568], [7.292, 3.2, 17.785], [0.324, 2.602, 17.931], [7.136, 9.497, 13.123], [9.033, 4.864, 19.614], [10.242, 9.719, 11.647], [9.042, 7.585, 19.806], [9.042, 0.863, 21.192], [5.541, 10.112, 19.609], [0.909, 9.248, 14.675], [2.048, 7.112, 13.197], [1.286, 0.735, 14.472], [0.282, 8.348, 18.012], [2.043, 6.112, 21.194], [5.563, 7.458, 12.283], [9.329, 3.853, 12.455], [9.032, 10.112, 19.608], [2.109, 0.698, 12.68], [7.291, 4.82, 21.576], [5.542, 4.864, 19.613], [5.544, 0.862, 21.194], [2.355, 4.673, 14.267], [7.145, 4.224, 15.938], [8.273, 0.73, 16.204], [3.793, 2.008, 21.62], [0.294, 3.448, 20.094], [7.892, 0.734, 14.253], [9.098, 7.028, 17.7], [2.041, 4.859, 19.612], [8.171, 5.904, 16.398], [3.795, 8.697, 20.091], [2.044, 2.333, 19.803], [5.543, 7.585, 19.809], [2.04, 10.108, 19.607], [5.648, 7.569, 16.854], [0.609, 4.294, 16.034], [0.291, 10.067, 21.56], [0.294, 7.26, 21.62], [7.3, 7.981, 17.956], [0.646, 0.1, 16.693], [0.294, 8.697, 20.09], [1.818, 7.866, 16.289], [7.293, 3.453, 20.097], [8.913, 6.774, 14.446], [7.294, 7.261, 21.623], [3.794, 3.448, 20.094], [5.641, 5.465, 16.644], [8.877, 2.045, 17.497], [0.295, 2.008, 21.619], [9.042, 6.114, 21.197], [5.545, 2.335, 19.808], [0.238, 5.705, 17.526], [5.26, 2.506, 12.91], [5.544, 6.113, 21.198], [9.043, 2.336, 19.806], [0.292, 4.818, 21.565], [5.65, 1.02, 14.546], [2.093, 6.613, 17.891], [4.069, 6.975, 15.233], [2.043, 7.582, 19.805], [3.894, 7.53, 17.952], [7.292, 8.702, 20.094], [9.649, 0.412, 12.304], [7.588, 2.721, 14.193], [5.28, 3.678, 14.76], [9.493, 7.397, 12.709], [1.061, 1.581, 17.021], [6.015, 1.003, 10.307], [7.079, 10.487, 11.78], [1.452, 2.35, 15.697]]}, "run_times": ["melt and quench of 2 cells with the learned potential PET-MAD, 64 runs (152 atoms): 2,042 to 4,110 s each on 4 vCPUs (AMD EPYC, Intel Xeon).", "r²SCAN relaxation, 128 runs (152 atoms): 95 to 919 s each on 16 vCPUs (AMD EPYC, Intel Xeon).", "HSE06 single point, 4 runs (152 atoms): 384 to 696 s each on 16 vCPUs (AMD EPYC, Intel Xeon)."]}